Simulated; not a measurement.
{"material": "YSn₃ on In₂AsP(001)", "family": "metallic compounds on III–V and II–VI semiconductors", "design": {"semiconductor": "In2AsP", "face": "(001)", "contact": "YSn3"}, "name": "YSn₃ on In₂AsP(001)", "semiconductor": "In2AsP", "semiconductor_face": "(001)", "contact": "YSn3", "contact_structure": "relaxed from COD 4343790", "contact_space_group": "Pm-3m", "spin": "none, so any magnetic order is left out", "terminating_element": null, "segregated_element": null, "method": "Periodic cells of alternating semiconductor and contact, each with two interfaces and its own orientation of the contact, which takes the strain. The learned potential PET-MAD chose each cell's endings and arrangement. Our DFT code then relaxed all but the semiconductor's middle in r²SCAN (PAW, 480 eV). A barrier joins r²SCAN's Fermi level to the bulk's HSE06 band edges through the electrostatic potential in that middle, with spin–orbit coupling in the valence edge. It and the interface energy are means of the cell's two interfaces. The interface energy is against the bulk semiconductor and the strained contact, whose strain energy is the learned potential's, at the chemical potentials given, which are in the middle of any range that is left free, and against the pure element for any added atoms. That with no reservoir has each cell at the potentials that favour it least, of those that the two crystals allow with the difference between the two mixed elements held as given. A relaxation has settled once its forces are under 0.12 eV/Å and the next step promises under 0.03 eV, or once they are under 0.35 eV/Å and two steps have gained under 0.03 eV.", "check_against_measurements": {"summary": "This method failed its comparison with measurements on such contacts. Against 47 published barriers of cleanly laid contacts on III–V crystals, nearly all pure metals and two on an antimony-covered face, it was 0.30 eV off (root mean square), and 0.19 eV too low on average. The difference between two contacts on one crystal was 0.22 eV off, which is worse than the 0.17 eV of predicting none, though the difference between two semiconductors under one metal did beat that. These compounds, the ordered alloys and interface energies are unchecked. So these values are this method's, and aren't known to be a real contact's.", "properties": {}}, "notes": ["arsenic's chemical potential is against its layers as r²SCAN relaxed them, which lie much further apart than in grey arsenic", "every interface is clean and at 0 K; the search lets the outer 3 to 4 Å of each crystal mix, which for a reactive metal can take up most or all of the contact, as that may be only 11 Å thick", "the search is short and can miss the lowest arrangement, and the barriers have no image lowering or band bending", "the k-mesh is shifted to leave out the zone's centre, so states at a band's very edge aren't sampled; a negative barrier means that the Fermi level lies in the band, and its size is rough", "VASP supplied the band edges' small steps from the k-mesh to the true extrema, and the spin–orbit shift", "the two mixed elements' chemical potentials differ as the energies of formation of InAs and InP do, or as nearly as the contact allows", "In₂AsP is an ordered crystal, which stands for the alloy with equal parts"], "caution": "Some of these results are doubtful; see the notes after them.", "electron_barrier_eV": -0.32, "hole_barrier_eV": 1.07, "hse06_band_gap_eV": 0.75, "interface_energy_J_per_m2": -0.13, "interface_energy_with_no_reservoir_J_per_m2": 0.6, "values_are": "means over the cells", "cells_without_a_result": 0, "barrier_standard_error_eV": 0.26, "barrier_standard_error_is": "from the difference between a cell's two interfaces", "chemical_potentials_against_the_elements_eV": {"In": -0.37, "As": -0.39, "P": -0.37, "Y": -1.0, "Sn": -0.33}, "cells": [{"contact_face": "(100)", "contact_strains_percent": [1.1, 1.1], "area_angstrom2": 90.2, "formula": "As25In45P25Sn35Y18", "electron_barrier_eV": -0.32, "hole_barrier_eV": 1.07, "interface_energy_J_per_m2": -0.13, "rough_electron_barriers_at_the_semiconductors_upper_and_lower_faces_from_the_field_in_its_middle_eV": [-0.58, -0.05], "k_mesh": [4, 4, 1], "largest_force_eV_per_angstrom": 0.066, "relaxation_settled": true, "thickest_mixed_layer_angstrom": 0.0, "contact_atoms": 53, "contact_atoms_over_3.6_angstrom_from_the_semiconductors": 39, "structure_from_the_learned_potential": {"lattice_angstrom": [[-8.495, 4.248, 0.0], [-4.247, -8.496, 0.0], [2.475, 0.172, 44.27]], "species": ["Sn", "Sn", "Sn", "Sn", "Sn", "Sn", "Sn", "Sn", "Y", "Sn", "Y", "Y", "Y", "Sn", "Y", "P", "P", "P", "P", "P", "In", "In", "In", "In", "In", "As", "As", "As", "As", "As", "In", "In", "In", "In", "In", "P", "P", "P", "P", "P", "In", "In", "In", "In", "In", "As", "As", "As", "As", "As", "In", "In", "In", "In", "In", "P", "P", "P", "P", "P", "In", "In", "In", "In", "In", "As", "As", "As", "As", "As", "In", "In", "In", "In", "In", "P", "P", "P", "P", "P", "In", "In", "In", "In", "In", "As", "As", "As", "As", "As", "In", "In", "In", "In", "In", "P", "P", "P", "P", "P", "In", "In", "In", "In", "In", "As", "As", "As", "As", "As", "Y", "Y", "Y", "Sn", "Y", "Y", "Sn", "Sn", "Sn", "Sn", "Sn", "Sn", "Sn", "Sn", "Y", "Y", "Y", "Y", "Sn", "Sn", "Sn", "Sn", "Sn", "Sn", "Sn", "Sn", "Sn", "Sn", "Sn", "Sn", "Y", "Y", "Y", "Y", "Sn", "Sn", "Sn", "Sn"], "cartesian_positions_angstrom": [[-6.523, -3.671, -18.183], [-9.955, -4.637, -18.049], [-4.447, 0.758, -17.612], [-5.573, -6.82, -17.706], [-7.702, 0.099, -17.358], [-3.446, -2.23, -17.356], [-11.014, -1.195, -17.308], [-8.978, 3.02, -17.118], [-8.393, -2.805, -15.94], [-5.6, -1.236, -15.272], [-5.138, -4.531, -15.454], [-6.14, 2.255, -15.351], [-9.878, 0.684, -14.881], [-11.244, -2.898, -14.745], [-2.697, 0.526, -14.89], [-7.868, -5.245, -14.622], [-3.748, -2.549, -13.84], [-8.197, 2.234, -13.461], [-9.106, -1.706, -13.535], [-4.788, -6.513, -13.433], [-8.444, -4.033, -12.359], [-4.321, 0.144, -12.29], [-4.261, -4.244, -11.955], [-8.456, 0.21, -11.862], [-8.534, 4.183, -11.837], [-6.468, -4.208, -10.574], [-10.489, -4.247, -10.593], [-6.278, -0.04, -10.493], [-2.253, -0.035, -10.487], [-2.141, -4.241, -10.418], [-6.349, 2.136, -8.969], [-10.604, -2.17, -8.945], [-6.388, -6.374, -8.977], [-6.371, -2.146, -8.929], [-2.14, -2.104, -8.901], [-8.495, -6.372, -7.501], [-8.495, -2.124, -7.501], [-4.247, -6.372, -7.501], [-4.247, -2.124, -7.501], [-8.495, 2.124, -7.501], [-8.495, -4.248, -6.048], [-8.495, 0.0, -6.048], [-4.247, -4.248, -6.048], [-4.247, 0.0, -6.048], [0.0, 0.0, -6.048], [-10.618, -4.248, -4.501], [-10.618, 0.0, -4.501], [-6.371, -4.248, -4.501], [-6.371, 0.0, -4.501], [-2.124, 0.0, -4.501], [-6.371, 2.124, -2.952], [-10.618, -2.124, -2.952], [-6.371, -6.372, -2.952], [-6.371, -2.124, -2.952], [-2.124, -2.124, -2.952], [-8.495, -6.372, -1.5], [-8.495, -2.124, -1.5], [-4.247, -6.372, -1.5], [-4.247, -2.124, -1.5], [-8.495, 2.124, -1.5], [-8.495, -4.248, -0.047], [-8.495, 0.0, -0.047], [-4.247, -4.248, -0.047], [-4.247, 0.0, -0.047], [0.0, 0.0, -0.047], [-10.618, -4.248, 1.5], [-10.618, 0.0, 1.5], [-6.371, -4.248, 1.5], [-6.371, 0.0, 1.5], [-2.124, 0.0, 1.5], [-6.371, 2.124, 3.048], [-10.618, -2.124, 3.048], [-6.371, -6.372, 3.048], [-6.371, -2.124, 3.048], [-2.124, -2.124, 3.048], [-8.495, -6.372, 4.501], [-8.495, -2.124, 4.501], [-4.247, -6.372, 4.501], [-4.247, -2.124, 4.501], [-8.495, 2.124, 4.501], [-8.495, -4.248, 5.954], [-8.495, 0.0, 5.954], [-4.247, -4.248, 5.954], [-4.247, 0.0, 5.954], [0.0, 0.0, 5.954], [-10.618, -4.248, 7.501], [-10.618, 0.0, 7.501], [-6.371, -4.248, 7.501], [-6.371, 0.0, 7.501], [-2.124, 0.0, 7.501], [-6.377, 2.122, 9.013], [-10.625, -2.116, 9.026], [-6.36, -6.367, 9.02], [-6.362, -2.124, 9.036], [-2.156, -2.131, 9.018], [-8.494, -6.42, 10.477], [-4.245, -6.301, 10.522], [-8.517, 2.087, 10.477], [-4.247, -2.124, 10.541], [-8.499, -2.17, 10.522], [-4.244, -8.489, 11.82], [-4.192, -0.016, 11.974], [-8.454, -0.038, 11.91], [-8.554, -4.34, 11.913], [-4.34, -4.166, 12.048], [-2.007, 0.171, 13.629], [-10.76, -4.378, 13.64], [-6.311, 0.018, 13.635], [-10.552, -0.04, 13.697], [-6.57, -4.254, 13.804], [-4.461, -6.162, 14.689], [-8.134, 1.919, 14.718], [-9.11, -2.375, 14.664], [-2.802, -1.96, 15.204], [-4.204, 2.026, 14.93], [-5.83, -2.01, 15.614], [-6.278, 2.975, 17.235], [-8.311, -0.641, 17.198], [-6.114, -6.95, 17.294], [-11.022, -2.319, 17.222], [-4.205, -4.064, 17.274], [-7.66, -4.174, 17.152], [-9.37, 2.212, 17.56], [-4.673, 0.166, 17.488], [-10.459, -0.257, 19.754], [-12.124, -4.252, 19.835], [-6.101, -2.215, 19.424], [-8.402, -6.264, 19.869], [-5.189, -5.52, 19.767], [-2.933, -1.256, 19.652], [-9.145, -3.198, 19.736], [-7.178, 0.971, 19.724], [-11.474, -2.136, 22.187], [-9.274, 1.982, 21.835], [-7.16, -4.189, 22.125], [-5.181, -0.234, 21.885], [-4.103, -3.273, 21.964], [-6.205, -7.749, 21.733], [-8.156, -1.149, 21.932], [-10.352, -5.364, 22.304], [-10.004, 0.032, 24.272], [-12.883, -4.407, 24.229], [-6.409, -1.725, 24.571], [-8.124, -6.866, 24.126], [-5.174, -5.451, 24.211], [-3.123, -1.425, 24.17], [-9.429, -3.26, 24.334], [-7.09, 1.37, 24.652]]}, "structure_relaxed_in_r2scan": {"lattice_angstrom": [[-8.495, 4.248, 0.0], [-4.247, -8.496, 0.0], [2.549, 0.241, 44.31]], "species": ["Sn", "Sn", "Sn", "Sn", "Sn", "Sn", "Sn", "Sn", "Y", "Sn", "Y", "Y", "Y", "Sn", "Y", "P", "P", "P", "P", "P", "In", "In", "In", "In", "In", "As", "As", "As", "As", "As", "In", "In", "In", "In", "In", "P", "P", "P", "P", "P", "In", "In", "In", "In", "In", "As", "As", "As", "As", "As", "In", "In", "In", "In", "In", "P", "P", "P", "P", "P", "In", "In", "In", "In", "In", "As", "As", "As", "As", "As", "In", "In", "In", "In", "In", "P", "P", "P", "P", "P", "In", "In", "In", "In", "In", "As", "As", "As", "As", "As", "In", "In", "In", "In", "In", "P", "P", "P", "P", "P", "In", "In", "In", "In", "In", "As", "As", "As", "As", "As", "Y", "Y", "Y", "Sn", "Y", "Y", "Sn", "Sn", "Sn", "Sn", "Sn", "Sn", "Sn", "Sn", "Y", "Y", "Y", "Y", "Sn", "Sn", "Sn", "Sn", "Sn", "Sn", "Sn", "Sn", "Sn", "Sn", "Sn", "Sn", "Y", "Y", "Y", "Y", "Sn", "Sn", "Sn", "Sn"], "cartesian_positions_angstrom": [[-6.598, -3.693, -18.164], [-9.868, -4.618, -18.048], [-4.465, 0.775, -17.694], [-5.588, -6.749, -17.715], [-7.727, 0.058, -17.419], [-3.434, -2.254, -17.41], [-11.062, -1.216, -17.333], [-8.901, 2.997, -17.347], [-8.409, -2.774, -15.907], [-5.575, -1.221, -15.323], [-5.17, -4.508, -15.432], [-6.17, 2.242, -15.385], [-9.869, 0.73, -14.921], [-11.277, -2.844, -14.752], [-2.731, 0.583, -14.972], [-7.912, -5.212, -14.627], [-3.734, -2.537, -13.817], [-8.183, 2.237, -13.451], [-9.174, -1.671, -13.516], [-4.833, -6.513, -13.425], [-8.466, -4.012, -12.384], [-4.262, 0.132, -12.33], [-4.265, -4.268, -11.986], [-8.472, 0.224, -11.871], [-8.574, 4.183, -11.851], [-6.472, -4.214, -10.572], [-10.514, -4.244, -10.601], [-6.261, -0.045, -10.532], [-2.266, -0.042, -10.446], [-2.152, -4.242, -10.411], [-6.348, 2.123, -9.001], [-10.601, -2.173, -8.961], [-6.382, -6.372, -8.983], [-6.37, -2.139, -8.956], [-2.14, -2.117, -8.9], [-8.495, -6.372, -7.501], [-8.495, -2.124, -7.501], [-4.247, -6.372, -7.501], [-4.247, -2.124, -7.501], [-8.495, 2.124, -7.501], [-8.495, -4.248, -6.048], [-8.495, 0.0, -6.048], [-4.247, -4.248, -6.048], [-4.247, 0.0, -6.048], [0.0, 0.0, -6.048], [-10.618, -4.248, -4.501], [-10.618, 0.0, -4.501], [-6.371, -4.248, -4.501], [-6.371, 0.0, -4.501], [-2.124, 0.0, -4.501], [-6.371, 2.124, -2.952], [-10.618, -2.124, -2.952], [-6.371, -6.372, -2.952], [-6.371, -2.124, -2.952], [-2.124, -2.124, -2.952], [-8.495, -6.372, -1.5], [-8.495, -2.124, -1.5], [-4.247, -6.372, -1.5], [-4.247, -2.124, -1.5], [-8.495, 2.124, -1.5], [-8.495, -4.248, -0.047], [-8.495, 0.0, -0.047], [-4.247, -4.248, -0.047], [-4.247, 0.0, -0.047], [0.0, 0.0, -0.047], [-10.618, -4.248, 1.5], [-10.618, 0.0, 1.5], [-6.371, -4.248, 1.5], [-6.371, 0.0, 1.5], [-2.124, 0.0, 1.5], [-6.371, 2.124, 3.048], [-10.618, -2.124, 3.048], [-6.371, -6.372, 3.048], [-6.371, -2.124, 3.048], [-2.124, -2.124, 3.048], [-8.495, -6.372, 4.501], [-8.495, -2.124, 4.501], [-4.247, -6.372, 4.501], [-4.247, -2.124, 4.501], [-8.495, 2.124, 4.501], [-8.495, -4.248, 5.954], [-8.495, 0.0, 5.954], [-4.247, -4.248, 5.954], [-4.247, 0.0, 5.954], [0.0, 0.0, 5.954], [-10.618, -4.248, 7.501], [-10.618, 0.0, 7.501], [-6.371, -4.248, 7.501], [-6.371, 0.0, 7.501], [-2.124, 0.0, 7.501], [-6.371, 2.121, 9.036], [-10.622, -2.118, 9.045], [-6.339, -6.366, 9.042], [-6.352, -2.127, 9.059], [-2.142, -2.135, 9.043], [-8.482, -6.403, 10.469], [-4.23, -6.307, 10.514], [-8.506, 2.084, 10.479], [-4.236, -2.124, 10.549], [-8.492, -2.17, 10.507], [-4.261, -8.489, 11.836], [-4.174, 0.002, 11.978], [-8.456, -0.05, 11.927], [-8.567, -4.331, 11.931], [-4.356, -4.175, 12.088], [-2.019, 0.222, 13.612], [-10.761, -4.439, 13.614], [-6.295, 0.002, 13.598], [-10.529, -0.062, 13.697], [-6.677, -4.259, 13.875], [-4.534, -6.11, 14.733], [-8.101, 1.87, 14.753], [-9.201, -2.418, 14.737], [-2.805, -1.96, 15.162], [-4.25, 2.017, 15.007], [-5.84, -2.041, 15.563], [-6.329, 3.012, 17.255], [-8.299, -0.722, 17.281], [-6.141, -7.032, 17.324], [-11.104, -2.278, 17.28], [-4.206, -3.992, 17.312], [-7.648, -4.199, 17.17], [-9.425, 2.166, 17.553], [-4.779, 0.103, 17.511], [-10.449, -0.227, 19.741], [-12.209, -4.205, 19.785], [-6.081, -2.224, 19.419], [-8.4, -6.236, 19.741], [-5.188, -5.495, 19.768], [-2.943, -1.222, 19.691], [-9.167, -3.164, 19.75], [-7.169, 1.014, 19.78], [-11.412, -2.153, 22.155], [-9.272, 2.005, 21.908], [-7.148, -4.198, 22.088], [-5.155, -0.174, 21.932], [-4.113, -3.269, 21.996], [-6.236, -7.704, 21.818], [-8.139, -1.125, 22.002], [-10.328, -5.346, 22.206], [-10.062, -0.031, 24.355], [-12.762, -4.334, 24.271], [-6.366, -1.701, 24.64], [-8.168, -6.738, 24.209], [-5.129, -5.426, 24.193], [-3.081, -1.357, 24.228], [-9.334, -3.248, 24.355], [-7.147, 1.343, 24.579]]}}], "notes_on_the_results": {"notes": ["in cell 1 the two interfaces together are rich in the semiconductor's anions, as the search could choose among a face's endings and add atoms; a real contact with fewer to draw on could have another barrier", "at electron barriers under 0.10 eV the Fermi level is inside r²SCAN's own conduction band, whose electrons may hold the barrier up", "a negative interface energy may mean that the two crystals gain by reacting, or may come from where a free chemical potential was put in its range. The barrier is that of the arrangements found, and another search could give a different one", "the search could add or remove atoms at the chemical potentials given, as if from a reservoir, and the interface energy includes what that gained; had the two crystals been their only source, with pure elements left over or the alloy's proportions shifted, the same cells would give 0.60 J/m², or less if those elements reacted in turn", "along (001) this ordered alloy is a stack of pure planes, and the search tried only three of each face's four endings, so which parent compound's layer meets the contact, and a surplus of up to a plane, may come from that limit or from only a slight preference"]}, "run_times": ["structure search with the learned potential PET-MAD (148 atoms): 914 s on 16 vCPUs (AMD EPYC).", "r²SCAN relaxation in our DFT code (148 atoms): 194 s on 16 vCPUs (AMD EPYC).", "r²SCAN single point in our DFT code (148 atoms): 552 s on 60 vCPUs (Intel Xeon)."]}